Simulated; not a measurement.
{"formula": "Ba2Rh2In", "space_group": "Immm", "property": "plasma frequency and Fermi velocity", "method": {"name": "r²SCAN", "program": "The DFT code and BoltzTraP2 26.3.1", "known_error": "In our tests on 28 metals, its plasma frequencies missed the measured ones by 13% in the median and were mostly too high, most of all in the magnets Fe and FeSn, at 1.7 and 2.6 times the measured."}, "notes": ["BoltzTraP2 interpolated the bands from 298 irreducible k-points. The sums over the Fermi surface are at 300 K, without spin–orbit coupling. The plasma frequency is Drude's, unscreened. All electrons are taken to have one mean free path λ, which isn't calculated. Correlations that make electrons heavier are left out."], "structure": {"cell": {"a": 4.366, "b": 6.097, "c": 10.071}, "sites": [["Ba", "4i", 0, 0, 0.3025], ["Rh", "4g", 0, 0.2764, 0], ["In", "2b", 0, 0.5, 0.5]], "relaxed_in": "r²SCAN", "starting_structure": "a calculated one from the Alexandria database"}, "values": {"plasma_frequency_eV": 3.5, "rms_fermi_velocity_1e5_m_per_s": 4.71, "resistivity_times_mean_free_path_1e-16_ohm_m2": 20.1, "lowest_plasma_frequency_eV": 2.32, "highest_plasma_frequency_eV": 4.13, "resistivity_times_mean_free_path_along_best_axis_1e-16_ohm_m2": 15.4, "resistivity_times_mean_free_path_along_worst_axis_1e-16_ohm_m2": 40.6}, "ground_state": {"method": "r²SCAN", "program": "dft", "energy_above_hull_meV_per_atom": 32, "magnetic_order": "none"}, "notes_on_the_results": {"notes": ["The plasma frequency is 4.13 eV along b, 3.77 along a and 2.32 along c, with a root mean square of 3.50. On their own k-mesh, these sums have 0.56 states per eV and atom at the Fermi level.", "The resistivity times λ is 15.4 × 10⁻¹⁶ Ω m² along b, 16.8 along a and 40.6 along c, with a harmonic mean of 20.1.", "The remaining notes are on the crystal's structure and ground state.", "The crystal lies 32 meV per atom above another structure of this formula, one from OQMD in space group C2/c."]}, "run_times": {"this_property": ["r²SCAN single point with band energies, 2 runs (5 atoms, 320 k-points): 19 s (bands at 112 k-points) and 26 s (bands at 298 k-points) on 4 vCPUs (AMD EPYC).", "r²SCAN single point with band energies (5 atoms, 320 k-points, bands at 320 k-points): 12 s on 16 vCPUs (AMD EPYC).", "BoltzTraP2, band interpolation and Boltzmann transport, 2 runs (5 atoms): 4 s (3 bands, 112 irreducible k-points) and 4 s (4 bands, 298 irreducible k-points) on 4 vCPUs (AMD EPYC).", "Together these used 6.7 vCPU-minutes."]}}